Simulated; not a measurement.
{"series": "Gases in amorphous Zr₂Al₂O₇", "what_changes": "the gas", "about": "These values are gathered from the members' own records, and the series may have further members that aren't given here. A pair of members is compared in the methods that have both. The methods disagree on it if two put it in opposite orders, each by more than any stated margin, and it's otherwise too close to tell if one is within that margin. Signs are counted likewise. A percentage is null where the mean size is within the margin. Agreement between methods doesn't show that they're right.", "quantities": [{"quantity": "the energy of solution at the lowest site, above the free gas, in eV", "methods_and_checks": ["Plane-wave PAW DFT in VASP 6.6.1, at Γ, as medians over up to five periodic amorphous cells of about 100 to 150 atoms, each with one whole, neutral molecule or atom of the gas. The cells were quenched by a learned potential, or built by bond switching with an assumed chemistry, and then relaxed by DFT. A learned potential proposed the sites and paths, with N₂ standing in for O₂ and NO, and r²SCAN+rVV10 converged those that decide. The other methods are single points at its structures, and r²SCAN alone lacks long-range dispersion. There is no zero-point or thermal term. Only the whole gas is followed. One that reacts with a film may be held more tightly, or pass through in another form, which these values leave out. r²SCAN+rVV10's medians, with zero-point energy, were compared with measurements by marks that were set beforehand. For He, Ne, H₂, O₂, Ar and N₂ in plain, melt-quenched amorphous SiO₂ they're 0.07 eV from silica glass's heats of solution on average, and five bind too strongly. That passes the mark of 0.1 eV, but is 64% of their mean size, so it shows little more than that they're small. SiO₂ of ordinary density that was built by bond switching does the same. No other member was checked."], "members": [{"member": "He", "note": "In 5 of 5 cells, r²SCAN+rVV10 gives 0.50, 0.48, 0.11, 0.16 and 0.21.", "r²SCAN+rVV10": 0.21, "rev-vdW-DF2": 0.25, "PBE0-D3(BJ)": 0.19, "r²SCAN": 0.27}, {"member": "Ne", "note": "In 5 of 5 cells, r²SCAN+rVV10 gives 0.89, 0.86, 0.12, 0.24 and 0.27.", "r²SCAN+rVV10": 0.27, "rev-vdW-DF2": 0.45, "PBE0-D3(BJ)": 0.43, "r²SCAN": 0.43}, {"member": "Ar", "note": "In 5 of 5 cells, r²SCAN+rVV10 gives 2.84, 2.15, 1.08, 1.29 and 1.23.", "r²SCAN+rVV10": 1.29, "rev-vdW-DF2": 1.44, "PBE0-D3(BJ)": 1.32, "r²SCAN": 1.62}, {"member": "Kr", "note": "In 5 of 5 cells, r²SCAN+rVV10 gives 3.76, 2.79, 1.67, 1.93 and 1.81.", "r²SCAN+rVV10": 1.93, "rev-vdW-DF2": 2.04, "PBE0-D3(BJ)": 1.86, "r²SCAN": 2.34}, {"member": "H₂", "note": "In 5 of 5 cells, r²SCAN+rVV10 gives 0.36, 0.57, 0.02, 0.11 and 0.12. Doubts: the gas sometimes reacted with the film in the learned potential.", "r²SCAN+rVV10": 0.12, "rev-vdW-DF2": 0.21, "PBE0-D3(BJ)": 0.05, "r²SCAN": 0.25}, {"member": "H₂O", "note": "In 5 of 5 cells, r²SCAN+rVV10 gives -0.02, -0.08, -0.69, -0.75 and -0.94. Doubts: the gas sometimes reacted with the film in DFT, and often in the learned potential.", "r²SCAN+rVV10": -0.69, "rev-vdW-DF2": -0.47, "PBE0-D3(BJ)": -0.63, "r²SCAN": -0.41}, {"member": "N₂", "note": "In 5 of 5 cells, r²SCAN+rVV10 gives 2.57, 1.82, 0.88, 1.08 and 0.92. Doubts: the gas sometimes reacted with the film in the learned potential.", "r²SCAN+rVV10": 1.08, "rev-vdW-DF2": 1.14, "PBE0-D3(BJ)": 1.27, "r²SCAN": 1.47}, {"member": "O₂", "note": "In 5 of 5 cells, r²SCAN+rVV10 gives 1.52, 1.55, 0.74, 0.77 and 0.58. Doubts: the gas is partly an ion; spin has passed to the film.", "r²SCAN+rVV10": 0.77, "rev-vdW-DF2": 0.88, "PBE0-D3(BJ)": 1.27, "r²SCAN": 1.14}], "agreement": {"margin": 0.05, "all methods but r²SCAN": {"on_each_member's_sign": {"agree": 7, "disagree": 0, "too_close_to_tell": 1}, "on_each_pair's_order": {"agree": 24, "disagree": 0, "too_close_to_tell": 4}}, "all methods": {"on_each_member's_sign": {"agree": 7, "disagree": 0, "too_close_to_tell": 1}, "on_each_pair's_order": {"agree": 24, "disagree": 0, "too_close_to_tell": 4}}, "rev-vdW-DF2 against r²SCAN+rVV10": {"on_each_member's_sign": {"agree": 8, "disagree": 0}, "on_each_pair's_order": {"agree": 27, "disagree": 0, "too_close_to_tell": 1}, "mean_difference": 0.12, "mean_absolute_difference_as_percent_of_the_mean_size": 15.1, "mean_absolute_difference_in_changes_between_members_as_percent_of_their_mean_size": 7.5}, "PBE0-D3(BJ) against r²SCAN+rVV10": {"on_each_member's_sign": {"agree": 7, "disagree": 0, "too_close_to_tell": 1}, "on_each_pair's_order": {"agree": 25, "disagree": 0, "too_close_to_tell": 3}, "mean_difference": 0.0975, "mean_absolute_difference_as_percent_of_the_mean_size": 17.3, "mean_absolute_difference_in_changes_between_members_as_percent_of_their_mean_size": 21.5}, "r²SCAN against r²SCAN+rVV10": {"on_each_member's_sign": {"agree": 8, "disagree": 0}, "on_each_pair's_order": {"agree": 27, "disagree": 0, "too_close_to_tell": 1}, "mean_difference": 0.266, "mean_absolute_difference_as_percent_of_the_mean_size": 33.5, "mean_absolute_difference_in_changes_between_members_as_percent_of_their_mean_size": 16.2}}}, {"quantity": "the barrier to permeation, which is the highest energy on the lowest endless path minus the free gas's, in eV", "methods_and_checks": ["Plane-wave PAW DFT in VASP 6.6.1, at Γ, as medians over up to five periodic amorphous cells of about 100 to 150 atoms, each with one whole, neutral molecule or atom of the gas. The cells were quenched by a learned potential, or built by bond switching with an assumed chemistry, and then relaxed by DFT. A learned potential proposed the sites and paths, with N₂ standing in for O₂ and NO, and r²SCAN+rVV10 converged those that decide. The other methods are single points at its structures, and r²SCAN alone lacks long-range dispersion. There is no zero-point or thermal term. Only the whole gas is followed. One that reacts with a film may be held more tightly, or pass through in another form, which these values leave out. r²SCAN+rVV10's medians, with zero-point energy, were compared with measurements by marks that were set beforehand. Plain, melt-quenched amorphous SiO₂ passes, against silica glass. For He, Ne, H₂, O₂, Ar and N₂ the barriers to diffusion are off by 0.11 eV (14%) on average, and the permeabilities, at 200 to 1,000 °C, by a factor of 5. With Kr too, the permeabilities' activation energies are off by 0.16 eV (19%). Ar's barriers are too high, and O₂'s and N₂'s too low. SiO₂ of ordinary density that was built by bond switching is too open: its permeabilities are about 30 times too high, and their activation energies just miss their mark of 25%. A looser set of four barriers to diffusion, whose real films may differ from these cells, is off by 44%, and misses its mark of 35%. He's in amorphous ZrSiO₄ is within 1%, and water's is too low by under 10% in SiO₂ and by about a quarter in porous SiCOH, but H₂'s in hydrogenated carbon is six times too high. Against membranes that probably have pores or defects, with no mark, the activation energies of He and H₂ in SiC:H are six to eight times too high, and in the most methylated SiCOH, He's is about 20% too high and CO₂'s a third of the measured one. So a deposited film may pass a gas far more easily than these cells do. No other member was checked."], "members": [{"member": "He", "note": "In 5 of 5 cells, r²SCAN+rVV10 gives 1.94, 2.03, 2.09, 1.95 and 1.88.", "r²SCAN+rVV10": 1.95, "rev-vdW-DF2": 2.0, "PBE0-D3(BJ)": 1.94, "r²SCAN": 2.01}, {"member": "Ne", "note": "In 5 of 5 cells, r²SCAN+rVV10 gives 3.30, 2.51, 3.19, 2.84 and 2.76. Doubts: the film settled round the gas.", "r²SCAN+rVV10": 2.84, "rev-vdW-DF2": 3.1, "PBE0-D3(BJ)": 2.97, "r²SCAN": 2.98}, {"member": "Ar", "note": "In 5 of 5 cells, r²SCAN+rVV10 gives 5.69, 6.93, 5.25, 5.23 and 5.54. Doubts: a lower path may have been missed; a cell's value may be too low.", "r²SCAN+rVV10": 5.54, "rev-vdW-DF2": 5.59, "PBE0-D3(BJ)": 5.4, "r²SCAN": 5.85}, {"member": "Kr", "note": "In 5 of 5 cells, r²SCAN+rVV10 gives 6.28, 7.22, 6.13, 5.98 and 6.51. Doubts: a lower path may have been missed; a relaxation failed; a cell's highest top wasn't reached; a cell's value is only a lower bound.", "r²SCAN+rVV10": 6.28, "rev-vdW-DF2": 6.34, "PBE0-D3(BJ)": 6.02, "r²SCAN": 6.66}, {"member": "H₂", "note": "In 5 of 5 cells, r²SCAN+rVV10 gives 2.25, 2.30, 2.26, 2.24 and 2.17. Doubts: the gas sometimes reacted with the film in DFT; a cell's value may be too low; a lower path may have been missed; in DFT the gas reacts on its path.", "r²SCAN+rVV10": 2.25, "rev-vdW-DF2": 2.33, "PBE0-D3(BJ)": 2.03, "r²SCAN": 2.35}, {"member": "N₂", "note": "In 5 of 5 cells, r²SCAN+rVV10 gives 4.98, 5.72, 4.21, 4.84 and 4.97. Doubts: the gas sometimes reacted with the film in the learned potential; the gas is partly an ion; a cell's value may be too low; a lower path may have been missed; a cell's value is only a lower bound.", "r²SCAN+rVV10": 4.97, "rev-vdW-DF2": 4.89, "PBE0-D3(BJ)": 5.11, "r²SCAN": 5.34}, {"member": "O₂", "note": "In 3 of 5 cells, r²SCAN+rVV10 gives 5.00, 3.06 and 4.35. Doubts: the gas sometimes reacted with the film in DFT; the cells with no path may be the higher ones; the gas is partly an ion; spin has passed to the film; a lower path may have been missed.", "r²SCAN+rVV10": 4.35, "rev-vdW-DF2": 4.33, "PBE0-D3(BJ)": 4.61, "r²SCAN": 4.69}], "agreement": {"margin": 0.05, "all methods but r²SCAN": {"on_each_member's_sign": {"agree": 7, "disagree": 0}, "on_each_pair's_order": {"agree": 21, "disagree": 0}}, "all methods": {"on_each_member's_sign": {"agree": 7, "disagree": 0}, "on_each_pair's_order": {"agree": 21, "disagree": 0}}, "rev-vdW-DF2 against r²SCAN+rVV10": {"on_each_member's_sign": {"agree": 7, "disagree": 0}, "on_each_pair's_order": {"agree": 21, "disagree": 0}, "mean_difference": 0.0571, "mean_absolute_difference_as_percent_of_the_mean_size": 2.1, "mean_absolute_difference_in_changes_between_members_as_percent_of_their_mean_size": 5.7}, "PBE0-D3(BJ) against r²SCAN+rVV10": {"on_each_member's_sign": {"agree": 7, "disagree": 0}, "on_each_pair's_order": {"agree": 21, "disagree": 0}, "mean_difference": -0.0143, "mean_absolute_difference_as_percent_of_the_mean_size": 4.1, "mean_absolute_difference_in_changes_between_members_as_percent_of_their_mean_size": 11.8}, "r²SCAN against r²SCAN+rVV10": {"on_each_member's_sign": {"agree": 7, "disagree": 0}, "on_each_pair's_order": {"agree": 21, "disagree": 0}, "mean_difference": 0.243, "mean_absolute_difference_as_percent_of_the_mean_size": 6.0, "mean_absolute_difference_in_changes_between_members_as_percent_of_their_mean_size": 7.8}}}, {"quantity": "the barrier to diffusion, which is the highest energy on the lowest endless path minus the lowest site's, in eV", "methods_and_checks": ["Plane-wave PAW DFT in VASP 6.6.1, at Γ, as medians over up to five periodic amorphous cells of about 100 to 150 atoms, each with one whole, neutral molecule or atom of the gas. The cells were quenched by a learned potential, or built by bond switching with an assumed chemistry, and then relaxed by DFT. A learned potential proposed the sites and paths, with N₂ standing in for O₂ and NO, and r²SCAN+rVV10 converged those that decide. The other methods are single points at its structures, and r²SCAN alone lacks long-range dispersion. There is no zero-point or thermal term. Only the whole gas is followed. One that reacts with a film may be held more tightly, or pass through in another form, which these values leave out. r²SCAN+rVV10's medians, with zero-point energy, were compared with measurements by marks that were set beforehand. Plain, melt-quenched amorphous SiO₂ passes, against silica glass. For He, Ne, H₂, O₂, Ar and N₂ the barriers to diffusion are off by 0.11 eV (14%) on average, and the permeabilities, at 200 to 1,000 °C, by a factor of 5. With Kr too, the permeabilities' activation energies are off by 0.16 eV (19%). Ar's barriers are too high, and O₂'s and N₂'s too low. SiO₂ of ordinary density that was built by bond switching is too open: its permeabilities are about 30 times too high, and their activation energies just miss their mark of 25%. A looser set of four barriers to diffusion, whose real films may differ from these cells, is off by 44%, and misses its mark of 35%. He's in amorphous ZrSiO₄ is within 1%, and water's is too low by under 10% in SiO₂ and by about a quarter in porous SiCOH, but H₂'s in hydrogenated carbon is six times too high. Against membranes that probably have pores or defects, with no mark, the activation energies of He and H₂ in SiC:H are six to eight times too high, and in the most methylated SiCOH, He's is about 20% too high and CO₂'s a third of the measured one. So a deposited film may pass a gas far more easily than these cells do. No other member was checked."], "members": [{"member": "He", "note": "In 5 of 5 cells, r²SCAN+rVV10 gives 1.45, 1.55, 1.98, 1.79 and 1.68.", "r²SCAN+rVV10": 1.68, "rev-vdW-DF2": 1.74, "PBE0-D3(BJ)": 1.58, "r²SCAN": 1.66}, {"member": "Ne", "note": "In 5 of 5 cells, r²SCAN+rVV10 gives 2.41, 1.65, 3.07, 2.60 and 2.48. Doubts: the film settled round the gas.", "r²SCAN+rVV10": 2.48, "rev-vdW-DF2": 2.6, "PBE0-D3(BJ)": 2.29, "r²SCAN": 2.46}, {"member": "Ar", "note": "In 5 of 5 cells, r²SCAN+rVV10 gives 2.85, 4.78, 4.17, 3.94 and 4.31. Doubts: a lower path may have been missed; a cell's value may be too low.", "r²SCAN+rVV10": 4.17, "rev-vdW-DF2": 4.07, "PBE0-D3(BJ)": 4.02, "r²SCAN": 4.16}, {"member": "Kr", "note": "In 5 of 5 cells, r²SCAN+rVV10 gives 2.52, 4.43, 4.47, 4.05 and 4.70. Doubts: a lower path may have been missed; a relaxation failed; a cell's highest top wasn't reached; a cell's value is only a lower bound.", "r²SCAN+rVV10": 4.43, "rev-vdW-DF2": 4.16, "PBE0-D3(BJ)": 4.24, "r²SCAN": 4.44}, {"member": "H₂", "note": "In 5 of 5 cells, r²SCAN+rVV10 gives 1.89, 1.72, 2.24, 2.13 and 2.05. Doubts: the gas sometimes reacted with the film in DFT; a cell's value may be too low; a lower path may have been missed; in DFT the gas reacts on its path.", "r²SCAN+rVV10": 2.05, "rev-vdW-DF2": 2.04, "PBE0-D3(BJ)": 1.9, "r²SCAN": 2.02}, {"member": "N₂", "note": "In 5 of 5 cells, r²SCAN+rVV10 gives 2.41, 3.90, 3.33, 3.76 and 4.05. Doubts: the gas sometimes reacted with the film in the learned potential; the gas is partly an ion; a cell's value may be too low; a lower path may have been missed; a cell's value is only a lower bound.", "r²SCAN+rVV10": 3.76, "rev-vdW-DF2": 3.62, "PBE0-D3(BJ)": 3.75, "r²SCAN": 3.72}, {"member": "O₂", "note": "In 3 of 5 cells, r²SCAN+rVV10 gives 3.45, 2.32 and 3.77. Doubts: the gas sometimes reacted with the film in DFT; the cells with no path may be the higher ones; the gas is partly an ion; spin has passed to the film; a lower path may have been missed.", "r²SCAN+rVV10": 3.45, "rev-vdW-DF2": 3.31, "PBE0-D3(BJ)": 3.63, "r²SCAN": 3.46}], "agreement": {"margin": 0.05, "all methods but r²SCAN": {"on_each_member's_sign": {"agree": 7, "disagree": 0}, "on_each_pair's_order": {"agree": 21, "disagree": 0}}, "all methods": {"on_each_member's_sign": {"agree": 7, "disagree": 0}, "on_each_pair's_order": {"agree": 21, "disagree": 0}}, "rev-vdW-DF2 against r²SCAN+rVV10": {"on_each_member's_sign": {"agree": 7, "disagree": 0}, "on_each_pair's_order": {"agree": 21, "disagree": 0}, "mean_difference": -0.0686, "mean_absolute_difference_as_percent_of_the_mean_size": 3.8, "mean_absolute_difference_in_changes_between_members_as_percent_of_their_mean_size": 12.3}, "PBE0-D3(BJ) against r²SCAN+rVV10": {"on_each_member's_sign": {"agree": 7, "disagree": 0}, "on_each_pair's_order": {"agree": 21, "disagree": 0}, "mean_difference": -0.0871, "mean_absolute_difference_as_percent_of_the_mean_size": 4.4, "mean_absolute_difference_in_changes_between_members_as_percent_of_their_mean_size": 11.0}, "r²SCAN against r²SCAN+rVV10": {"on_each_member's_sign": {"agree": 7, "disagree": 0}, "on_each_pair's_order": {"agree": 21, "disagree": 0}, "mean_difference": -0.0143, "mean_absolute_difference_as_percent_of_the_mean_size": 0.6, "mean_absolute_difference_in_changes_between_members_as_percent_of_their_mean_size": 1.7}}}]}